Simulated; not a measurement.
{"formula": "Hf3Zr3In2", "space_group": "Pmmm", "property": "surface energy and work function", "of": {"face": "(0 0 1)", "terminations": ["HfZr, with ZrIn at 2.24 Å beneath it as cut", "ZrIn, with 2 Hf at 2.21 Å beneath it as cut"]}, "method": {"name": "r²SCAN on a slab", "program": "dft", "known_error": "In our r²SCAN tests, work functions were 0.2 eV too low on average and up to 0.7 (37 faces of 16 crystals), and five elements' mean surface energies within 21% of measurement; compounds' are untested."}, "notes": ["The surface stress is rough: in our test on one face of a metal, it went from 0.8 to 1.9 N/m with the mesh and the thickness.", "The cut breaks 10.2 Hf–In (3.15 Å), 10.2 Hf–Zr (3.15 Å), 10.2 Zr–In (3.15 Å) and 10.2 Zr–Zr (3.15 Å) bonds per nm², for the two new faces together.", "The slab's two sides differ, so its energy and stress are their means, and any pair of numbers is in the order of the terminations.", "The slab is bare and stoichiometric. A learned potential (PET-OMat) chose its cut and starting positions, from which r²SCAN relaxed it, with its middle held. A reconstruction may have been missed, and no other thickness was tried.", "The values leave out spin–orbit coupling."], "values": {"mean_surface_energy_J_per_m2": 1.74, "work_function_eV": [3.97, 3.68], "mean_tensile_surface_stress_averaged_over_directions_N_per_m": 2.0, "outer_atoms_move_out_from_slab_middle_A": [{"Hf": -0.08, "Zr": -0.02}, {"Zr": -0.06, "In": -0.02}]}, "structure": {"cell": {"a": 4.43, "b": 4.442, "c": 8.904}, "sites": [["Hf", "1a", 0, 0, 0], ["Hf", "1c", 0, 0, 0.5], ["Hf", "1f", 0.5, 0.5, 0], ["Zr", "1h", 0.5, 0.5, 0.5], ["Zr", "2s", 0.5, 0, 0.2484], ["In", "2r", 0, 0.5, 0.249]], "relaxed_in": "r²SCAN", "starting_structure": "a calculated one from the Alexandria database", "slab": {"atoms": 16, "thickness_A": 17.8, "surface_cell": {"a": 4.43, "b": 4.44, "gamma": 90.0}}}, "ground_state": {"method": "r²SCAN", "program": "dft", "energy_above_hull_meV_per_atom": 6, "magnetic_order": "none"}, "notes_on_the_results": {"notes": ["Another cut of this face gives 1.81 J/m², as the mean of its two sides."]}, "run_times": {"this_property": ["The learned potential PET-OMat, first guess at the structure, which DFT may not use (8 atoms): 11 s on 4 vCPUs (Intel Xeon).", "The learned potential PET-OMat, screening and relaxations of candidate slabs, 4 runs (at most 112 atoms): from 20 s (1 face) to 2.0 min (12 faces) on 16 vCPUs (AMD EPYC), summing to 3.2 min.", "r²SCAN relaxation in a fixed cell, 4 runs (cell with vacuum, 4 steps): from 35 s (24 atoms, 45 k-points) to 52 s (16 atoms, 81 k-points) on 16 vCPUs, summing to 2.7 min.", "r²SCAN single point, 7 runs: from 13 s (8 atoms, 1,365 k-points) to 83 s (24 atoms, 91 k-points, cell with vacuum) on 16 vCPUs, summing to 4.6 min.", "Together these used 2.8 vCPU-hours.", "These runs were for 4 cuts of its faces together."]}}